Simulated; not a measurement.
{"material": "amorphous Ge₇₃Si₁₁Zn₁₀Ti₆ oxide", "family": "optical oxide films and glasses", "design": {"base": "Ge", "second": "Ti", "second_percent": 6, "third": "Si", "third_percent": 11, "fourth": "Zn", "fourth_percent": 10}, "nominal_atomic_percent": {"Ge": 25.17, "O": 65.52, "Si": 3.79, "Ti": 2.07, "Zn": 3.45}, "method": "One cell of this glass, which learned potentials quenched from the melt and DFT then relaxed. One cell's values scatter about the glass's. Springs kept the hot anions from pairing. So fast a quench leaves more disorder than a real glass has, and the composition may really crystallise or unmix. VASP then calculated the cells in r²SCAN+rVV10 at one k-point, without spin. A cell counts as relaxed if no force is over 0.15 eV/Å. A learned potential proposes how the ions follow a strain or a field, and directions in which it slides are pinned. That can leave one cell's modulus a fifth too high. The moduli are Voigt's averages, an upper bound. Neighbours are counted within 1.32 times the cation's usual distance to its three nearest anions, and their means are over the cations. The mean bond length averages each kind of bond's median. The formation energy is from the elements' crystals and molecules, whose runs had their own cutoff and k-meshes, with no correction. The electrons' responses are plain r²SCAN's. The spectrum is of independent electrons on a finer mesh, with the empty bands raised by HSE06's shift. Tauc's line is fitted where α is 30,000 to 200,000 per cm, and no gap is given where it ends well below the cells' lowest transitions. The index is at 633 nm, from ε∞ in a finite field, with that spectrum's dispersion.", "check_against_measurements": {"summary": "Against measurements on dense films and bulk glasses of oxides and oxynitrides, this method's mean error, and its root-mean-square error in a change, were: density 1% low and 5% (45 cases); Young's modulus 18% low and 21% (29 cases); index 1% high and 3% (34 cases); dielectric constant κ 3% low and 37% (76 cases); Tauc gap 13% low and 23% (31 cases, and 1 with no value). Over amorphous materials of all sorts, they were 1% high and 2% for 50 bond lengths, and 1% high and 13% for 53 coordination numbers. No formation energy or thermal conductivity was compared.", "properties": {"density": {"bar": "met", "least_change_taken_as_resolved": "12%"}, "Young's modulus": {"bar": "missed, with an error in a change of 21% (23% among films), against a bar of 11% and 64% for predicting no change", "least_change_taken_as_resolved": "26%"}, "refractive index": {"bar": "missed, with an error in a change of 4.1% among films, against a bar of 3.5% and 19% for predicting no change", "least_change_taken_as_resolved": "7%"}, "dielectric constant κ": {"bar": "missed, with an error in a change of 37% (45% among films), against a bar of 15% and 90% for predicting no change", "least_change_taken_as_resolved": "57%"}, "Tauc gap": {"bar": "missed, with an error in a change of 23%, against a bar of 9% and 39% for predicting no change", "least_change_taken_as_resolved": "26%"}, "mean bond length": {"bar": "missed, with an error in a change of 2.7% among films, against a bar of 2% and 22% for predicting no change", "least_change_taken_as_resolved": "4%"}, "mean coordination number": {"bar": "missed, with an error in a change of 13% (15% among films), against a bar of 10% and 69% for predicting no change", "least_change_taken_as_resolved": "17%"}}}, "atoms_in_the_cell": {"Ge": 25, "O": 65, "Si": 4, "Ti": 2, "Zn": 3}, "density_g_per_cm3": 3.504, "youngs_modulus_gpa": 46.726, "mean_coordination": 4.088, "mean_bond_length_angstrom": 1.765, "formation_energy_ev_per_atom": -1.927, "bulk_modulus_gpa": 30.438, "shear_modulus_gpa": 18.779, "failures": [], "structure_from_the_learned_potential": {"cubic_cell_side_angstrom": 11.627, "positions_angstrom": {"Ge": [[10.944, 2.066, 0.273], [10.396, 2.195, 3.353], [8.609, 0.248, 11.173], [3.51, 4.945, 9.931], [3.959, 10.259, 2.197], [1.304, 3.011, 2.042], [4.563, 8.743, 11.333], [8.815, 6.347, 10.485], [4.497, 1.127, 7.003], [3.991, 5.477, 4.28], [6.613, 6.407, 5.559], [7.325, 0.293, 8.39], [4.007, 1.596, 2.485], [5.741, 11.576, 4.44], [2.017, 7.712, 10.313], [4.585, 4.293, 6.873], [10.427, 9.346, 4.498], [6.697, 4.666, 3.078], [6.916, 2.23, 1.328], [8.38, 11.275, 3.737], [7.492, 9.162, 9.93], [11.182, 4.012, 5.56], [1.096, 1.6, 7.303], [0.372, 6.786, 4.143], [0.683, 3.674, 9.741]], "O": [[7.28, 10.105, 8.392], [7.534, 5.673, 4.244], [2.168, 4.04, 10.591], [4.927, 10.093, 0.76], [0.405, 9.982, 4.445], [3.0, 6.552, 9.422], [1.709, 7.444, 5.079], [10.299, 4.922, 6.745], [7.334, 7.705, 6.329], [9.763, 6.41, 0.264], [9.169, 9.746, 3.333], [3.994, 4.097, 8.485], [0.394, 5.09, 4.484], [0.644, 7.193, 2.473], [7.44, 3.12, 2.77], [10.319, 0.585, 11.183], [11.518, 0.336, 6.978], [7.153, 5.866, 10.714], [9.777, 0.653, 3.896], [10.751, 7.293, 7.841], [10.413, 9.99, 8.497], [0.482, 8.33, 9.793], [7.988, 0.911, 1.008], [6.934, 0.427, 3.134], [2.963, 8.887, 2.667], [5.175, 11.435, 6.106], [5.105, 10.108, 3.576], [0.775, 2.948, 6.249], [6.045, 5.252, 6.75], [4.769, 4.858, 11.114], [4.087, 7.422, 0.746], [0.367, 5.093, 8.76], [9.394, 5.386, 9.14], [0.971, 1.812, 0.754], [5.167, 4.27, 3.859], [0.688, 4.518, 1.622], [6.323, 5.459, 1.572], [9.757, 10.034, 6.047], [10.922, 3.416, 10.774], [5.701, 0.948, 8.338], [4.634, 1.296, 4.072], [8.623, 7.913, 9.652], [3.014, 5.938, 2.963], [8.858, 0.399, 7.46], [6.987, 3.409, 0.027], [0.515, 2.232, 3.442], [3.078, 9.106, 10.46], [0.858, 2.127, 8.94], [3.339, 4.98, 5.814], [4.946, 2.678, 6.367], [8.168, 10.191, 11.167], [3.218, 9.707, 5.696], [5.05, 6.922, 4.682], [7.364, 10.841, 5.158], [1.554, 6.966, 0.198], [9.987, 2.563, 1.683], [2.746, 0.968, 7.202], [5.908, 8.532, 10.269], [3.001, 2.997, 2.442], [10.498, 7.604, 4.635], [0.916, 9.152, 7.337], [3.089, 0.12, 2.126], [7.797, 1.049, 9.867], [9.892, 3.272, 4.633], [5.234, 1.771, 1.266]], "Si": [[10.196, 11.079, 7.284], [11.416, 8.675, 8.377], [10.602, 5.697, 8.128], [6.3, 4.886, 0.03]], "Ti": [[1.585, 9.175, 5.659], [2.547, 7.254, 1.813]], "Zn": [[11.448, 6.018, 0.922], [4.247, 8.644, 4.608], [7.754, 9.476, 6.456]]}}, "structure_relaxed_by_dft": {"cubic_cell_side_angstrom": 11.561, "positions_angstrom": {"Ge": [[10.88, 2.049, 0.25], [10.27, 2.232, 3.319], [8.573, 0.179, 11.146], [3.509, 4.876, 9.93], [3.922, 10.22, 2.128], [1.268, 3.029, 2.052], [4.531, 8.678, 11.215], [8.748, 6.252, 10.404], [4.477, 1.095, 7.018], [3.954, 5.378, 4.258], [6.543, 6.38, 5.59], [7.232, 0.303, 8.369], [3.918, 1.588, 2.562], [5.681, 11.461, 4.446], [1.995, 7.648, 10.208], [4.537, 4.232, 6.87], [10.405, 9.386, 4.382], [6.707, 4.624, 3.113], [6.906, 2.105, 1.5], [8.31, 11.244, 3.628], [7.45, 9.061, 9.834], [11.173, 4.031, 5.482], [1.094, 1.605, 7.239], [0.434, 6.825, 4.119], [0.679, 3.687, 9.686]], "O": [[7.221, 10.046, 8.334], [7.49, 5.68, 4.273], [2.125, 4.041, 10.605], [4.896, 10.046, 0.689], [0.45, 10.038, 4.369], [3.058, 6.497, 9.383], [1.783, 7.539, 5.014], [10.279, 4.898, 6.685], [7.245, 7.659, 6.416], [9.667, 6.377, 0.268], [9.23, 9.808, 3.131], [3.905, 3.998, 8.466], [0.536, 5.141, 4.51], [0.663, 7.203, 2.433], [7.502, 3.091, 2.864], [10.283, 0.537, 11.131], [11.405, 0.388, 6.919], [7.113, 5.69, 10.629], [9.631, 0.748, 3.993], [10.701, 7.284, 7.724], [10.303, 9.954, 8.399], [0.455, 8.279, 9.703], [7.931, 0.732, 1.098], [6.85, 0.589, 3.206], [2.953, 8.82, 2.597], [5.343, 11.388, 6.179], [5.08, 10.043, 3.489], [0.819, 2.946, 6.166], [5.977, 5.216, 6.779], [4.761, 4.691, 11.107], [4.072, 7.336, 0.681], [0.416, 5.124, 8.705], [9.381, 5.33, 9.061], [0.982, 1.842, 0.738], [5.16, 4.187, 3.856], [0.62, 4.532, 1.66], [6.328, 5.391, 1.59], [9.693, 10.026, 5.934], [10.821, 3.395, 10.677], [5.595, 0.942, 8.426], [4.445, 1.164, 4.162], [8.566, 7.804, 9.539], [3.001, 5.886, 2.935], [8.72, 0.412, 7.36], [7.003, 3.267, 0.154], [0.461, 2.218, 3.425], [3.035, 9.06, 10.362], [0.888, 2.146, 8.876], [3.284, 4.886, 5.791], [4.957, 2.63, 6.359], [8.14, 10.053, 11.095], [3.271, 9.795, 5.585], [4.977, 6.854, 4.685], [7.294, 10.569, 4.941], [1.525, 6.894, 0.158], [9.867, 2.514, 1.63], [2.72, 0.902, 7.136], [5.866, 8.415, 10.152], [2.948, 3.02, 2.532], [10.48, 7.642, 4.579], [0.931, 9.182, 7.279], [3.018, 0.133, 2.066], [7.782, 1.016, 9.848], [9.837, 3.416, 4.529], [5.189, 1.786, 1.392]], "Si": [[10.083, 11.058, 7.191], [11.344, 8.668, 8.283], [10.573, 5.693, 8.05], [6.301, 4.736, 0.078]], "Ti": [[1.63, 9.274, 5.607], [2.543, 7.176, 1.755]], "Zn": [[11.353, 6.032, 0.916], [4.147, 8.556, 4.492], [7.708, 9.423, 6.413]]}}, "run_times": ["melt and quench on the learned potential PET-MAD-S 1.6 (with VASP's single points, to correct its pressure), 6 runs (98 to 101 atoms): 6,044 to 10,186 s each on 4 vCPUs (AMD EPYC).", "r²SCAN+rVV10 relaxation in VASP, 6 runs (98 to 101 atoms): 1,081 to 2,804 s each on 16 vCPUs (AMD EPYC, Intel Xeon).", "r²SCAN response to a field in VASP, 4 runs (98 to 101 atoms): 2,282 to 3,815 s each on 16 vCPUs (AMD EPYC, Intel Xeon).", "r²SCAN response to a field in VASP (again, by damped steps, as the Born charges had missed their sum rule), 2 runs (98 to 99 atoms): 1,958 to 4,912 s each on 16 vCPUs (AMD EPYC, Intel Xeon).", "r²SCAN+rVV10 force constants in VASP, 4 runs (98 to 101 atoms): 957 to 1,705 s each on 16 vCPUs (AMD EPYC, Intel Xeon).", "r²SCAN+rVV10 elastic constants in VASP, 6 runs (98 to 101 atoms): 1,988 to 3,725 s each on 16 vCPUs (AMD EPYC, Intel Xeon).", "HSE06 levels in VASP, 4 runs (98 to 101 atoms): 295 to 462 s each on 16 vCPUs (AMD EPYC).", "r²SCAN optical spectrum in VASP, 4 runs (98 to 101 atoms): 632 to 1,523 s each on 16 vCPUs (AMD EPYC, Intel Xeon)."]}